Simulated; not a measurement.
{"formula": "KH", "space_group": "Fm-3m", "property": "Seebeck coefficient against doping and temperature", "of": {"carriers": "holes"}, "method": {"name": "Boltzmann equation at a constant relaxation time, on r²SCAN's bands with spin–orbit coupling", "program": "The DFT code and BoltzTraP2 26.3.1", "known_error": "In our only tests with gaps over 1 eV in r²SCAN, on three oxides and TiCoSb, whose gaps reach 2.2 eV, it fell short of all 14 measured coefficients, typically by a third."}, "notes": ["BoltzTraP2 interpolated the bands from 172 k-points that symmetry leaves distinct, and misses further points near the edges by about 1 meV.", "Each mass is that of one parabolic band with as many holes and the same conductivity or Seebeck coefficient.", "While one sign of carrier conducts, the coefficient depends on how the relaxation time changes with energy, and not on its length. The second set of values has scattering in proportion to the density of states, which in doped crystals missed measurements by more, nearly always falling short, and sometimes had the wrong sign.", "Doping only moves the Fermi level in the static crystal's bands, which is crude at 10²¹ per cm³. Phonon drag and polarons are left out, and whether the crystal can be so doped or so heated isn't calculated.", "The remaining notes are on the crystal's structure and ground state.", "The gap in r²SCAN is typically 20 to 30% too narrow, by our tests."], "caution": "Some of these results are doubtful; see the notes after them.", "structure": {"cell": {"a": 5.658}, "sites": [["K", "4a", 0, 0, 0], ["H", "4b", 0.5, 0.5, 0.5]], "relaxed_in": "r²SCAN", "starting_structure": "a measured one from the Crystallography Open Database"}, "values": {"net_doping_per_cm3": [1e+18, 1e+19, 1e+20, 1e+21], "seebeck_coefficient_microvolt_per_K": {"300 K": [764, 566, 370, 188], "600 K": [855, 657, 459, 264], "900 K": [890, 692, 493, 296]}, "seebeck_coefficient_with_scattering_by_density_of_states_microvolt_per_K": {"300 K": [690, 492, 296, 119], "600 K": [809, 611, 414, 227], "900 K": [880, 682, 484, 292]}, "conductivity_over_relaxation_time_1e18_per_ohm_m_s": {"300 K": [0.017, 0.17, 1.7, 15], "600 K": [0.013, 0.13, 1.3, 12], "900 K": [0.011, 0.11, 1.1, 11]}, "fermi_level_below_the_valence_band_top_eV": {"300 K": [-0.16, -0.11, -0.04, 0.03], "600 K": [-0.39, -0.28, -0.16, -0.03], "900 K": [-0.64, -0.46, -0.28, -0.1]}, "conductivity_mass_in_electron_masses": {"300 K": [1.7, 1.7, 1.7, 1.8], "600 K": [2.2, 2.2, 2.2, 2.3], "900 K": [2.6, 2.6, 2.6, 2.7]}, "seebeck_mass_in_electron_masses": {"300 K": [8.2, 8.2, 8.2, 8.6], "600 K": [8.2, 8.2, 8.2, 8.2], "900 K": [7.2, 7.2, 7.2, 7.1]}, "highest_power_factor_over_relaxation_time_1e10_W_per_m_K2_s": {"300 K": 54, "600 K": 85, "900 K": 92}, "doping_at_that_power_factor_per_cm3": {"300 K": 1e+21, "600 K": 1e+21, "900 K": 1e+21}, "seebeck_coefficient_at_that_power_factor_microvolt_per_K": {"300 K": 188, "600 K": 264, "900 K": 296}, "gap_of_these_bands_eV": 3.88}, "ground_state": {"method": "r²SCAN", "program": "dft", "energy_above_hull_meV_per_atom": 0, "magnetic_order": "none"}, "notes_on_the_results": {"notes": ["The bands have a gap of 3.88 eV, against a gap of 3.88 eV without spin–orbit coupling.", "Within 0.3 eV of their top, the valence bands have maxima at L (4 valleys). Valleys with a barrier of under 15 meV between them count as one.", "The highest power factor is sought among the dopings of 10¹⁷ to 10²¹ per cm³ that give the coefficient the carriers' own sign, and leave the Fermi level within 0.5 eV of the gap. At 300, 600 and 900 K it is still rising at one of those limits.", "The remaining notes are on the crystal's structure and ground state.", "Learned potentials relaxed some other structures of this formula and put them higher, and DFT didn't calculate them, so one may still be lower."]}, "run_times": {"this_property": ["r²SCAN+SOC single point with band energies, 3 runs (2 atoms, 6×6×6 k-mesh): from 5 s (bands at 35 k-points) to 6 s (bands at 68 k-points) on 4 vCPUs (AMD EPYC), summing to 16 s.", "BoltzTraP2, band interpolation and Boltzmann transport (2 atoms, 2 bands, 172 irreducible k-points): 7 s on 4 vCPUs (AMD EPYC).", "BoltzTraP2, band interpolation and search for valleys (2 atoms, 2 bands, 172 irreducible k-points): 4 s on 4 vCPUs (AMD EPYC).", "Together these used 1.8 vCPU-minutes."]}}